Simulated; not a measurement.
{"formula": "Sr6Sn2N", "space_group": "P-3m1", "property": "electric field gradients and quadrupole couplings", "method": {"name": "r²SCAN", "program": "dft", "known_error": "In our tests on 74 crystals, none a known magnet or with a U, 83 quadrupole couplings lay typically 10% from the measured ones, but small ones can be far off, and in four salts with nearly degenerate d orbitals Fe's Mössbauer splittings were mostly 1.6 to 3 times too large."}, "notes": ["The gradients are for atoms at rest. Vzz is the tensor's principal value of largest size. A coupling is the size of eQVzz/h, for the isotope's tabulated quadrupole moment Q (Stone, IAEA, INDC(NDS)-0833, 2021).", "Spin–orbit coupling is left out, which can move the gradients at and beside Sn. In our tests it moved some heavy elements' by next to nothing, and Bi's in Bi₂Se₃ by over half.", "The gradients are those of the magnetic state, whose order, uneven filling of the orbitals or slight distortion can give a site a gradient or an asymmetry that the structure's symmetry forbids. Where it makes a site's atoms differ, the largest is given. An NQR line leaves out the hyperfine field of that order, which would split it.", "The remaining notes are on the crystal's structure and ground state.", "r²SCAN can choose the wrong magnetic order, or give one to a crystal that really has none."], "caution": "The crystal's structure or ground state is in some doubt; see the notes after the results.", "values": {"sites": {"Sr": {"Vzz_1e21_V_per_m2": -6.21, "asymmetry": 0.48, "isotope": "87Sr", "quadrupole_coupling_size_MHz": 45.8, "highest_NQR_line_MHz": 7.5}, "Sn": {"Vzz_1e21_V_per_m2": 1.62, "asymmetry": 0.0}, "N": {"Vzz_1e21_V_per_m2": 0.8, "asymmetry": 0.0, "Vzz_axis": "along c", "isotope": "14N", "quadrupole_coupling_size_MHz": 0.397, "highest_NQR_line_MHz": 0.298}}}, "structure": {"cell": {"a": 7.426, "c": 6.094}, "sites": [["Sr", "6i", 0.1662, 0.8338, 0.2313], ["Sn", "2d", "1/3", "2/3", 0.75], ["N", "1a", 0, 0, 0]], "relaxed_in": "r²SCAN", "starting_structure": "a calculated one from the Alexandria database"}, "ground_state": {"method": "r²SCAN", "program": "dft", "energy_above_hull_meV_per_atom": 34, "magnetic_order": "ferromagnetic", "kind_of_order_is_decided_in_this_method": false}, "notes_on_the_results": {"notes": ["By Löwdin's projections, N's p orbital along the axis of Vzz holds 1.37 electrons, and the two across it 1.42 each on average. These counts move charge from anions to cations, so they compare only between sites with like neighbours, and to about 0.03 electron. In our tests an imbalance of under 0.2 electron followed the gradient poorly.", "The remaining notes are on the crystal's structure and ground state.", "The crystal lies 34 meV per atom above another structure of this formula, one from Alexandria in space group Fm-3m.", "The magnetic order is undecided, since a rougher run with opposed spins, which are slight within the atomic spheres, ended near or below parallel spins and wasn't followed up.", "In r²SCAN, a gap as narrow as this crystal's is often half the real one, or less."]}, "run_times": {"this_property": ["r²SCAN single point with electric field gradients (9 atoms, 150 k-points, spin-polarised): 22 s on 4 vCPUs (AMD EPYC).", "r²SCAN single point (9 atoms, 150 k-points, spin-polarised): 32 s on 4 vCPUs (AMD EPYC).", "Together these used 3.6 vCPU-minutes."]}}